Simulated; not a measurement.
{"formula": "SrPdGa3", "space_group": "Cmcm", "property": "vacancy", "of": {"defect": "Pd vacancy", "charge": 0}, "method": {"name": "r²SCAN supercell, relaxed in a fixed cell", "program": "dft", "known_error": "In 25 pure metals the vacancy's energy was 0.3 eV from the measured one on average and up to 1.1 eV off; no alloy or metallic compound was checked, and of magnetic compounds only two oxides, whose O vacancies were 0.3 and 0.9 eV too high."}, "notes": ["It is in a supercell of 60 atoms that repeats every 10.5 Å.", "In the compound the chemical potential of Pd is at most its element's, and wherever it is lower, the vacancy costs less by as much."], "structure": {"cell": {"a": 6.431, "b": 10.451, "c": 5.991}, "sites": [["Sr", "4c", 0, 0.2351, 0.25], ["Pd", "4c", 0, 0.9011, 0.25], ["Ga", "4c", 0, 0.6599, 0.25], ["Ga", "8e", 0.2804, 0, 0]], "relaxed_in": "r²SCAN", "starting_structure": "a calculated one from the Materials Project"}, "values": {"formation_energy_with_its_atom_put_in_its_element_eV": 2.2, "the_same_with_no_atom_moved_eV": 2.27, "element_as": "fcc Pd (space group Fm-3m, ferromagnetic in r²SCAN, unlike the real metal; the moments lower that metal by about 10 meV per Pd atom)", "change_of_net_moment_muB": 0.0}, "ground_state": {"method": "r²SCAN", "program": "dft", "energy_above_hull_meV_per_atom": 0, "magnetic_order": "none"}, "notes_on_the_results": {"notes": ["Relaxing moves the nearest atoms: 5 Ga by between 0.08 Å inwards and 0.09 Å outwards.", "A learned potential (PET-OMat) gave DFT its first guess. It also pushed the atoms around this vacancy to look for other minima, and the lowest that it reached in that way led DFT to a higher form. Also relaxed: the same site from a pushed guess, 0.11 eV higher (its largest move is Ga's 2.41 Å and its shortest new contact is Ga–Ga at 2.68 Å)."]}, "run_times": {"this_property": ["The learned potential PET-OMat, relaxations of a supercell with a vacancy (59 atoms, 1 defect position): 27 s on 16 vCPUs (AMD EPYC).", "r²SCAN relaxation in a fixed cell, 3 runs (3×3×3 k-mesh): from 69 s (60 atoms, 4 steps) to 76 s (59 atoms, 5 steps) on 16 vCPUs (AMD EPYC), summing to 3.6 min.", "r²SCAN single point, 8 runs: from 13 s (10 atoms, 864 k-points) to 2.6 min (59 atoms, 144 k-points) on 16 vCPUs, summing to 12 min.", "r²SCAN single point (10 atoms, 162 k-points): 16 s on 4 vCPUs (AMD EPYC).", "Together these used 4.4 vCPU-hours.", "Its runs, timed or not, include those on the perfect crystal, but not any shared ones behind its element's energy."]}}